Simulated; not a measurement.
{"conductor": "RuAl (CsCl type)", "boundary": "Σ3 (112)[1-10] symmetric tilt boundary", "disorientation_deg": 60.0, "guest": "Zn in place of Ru", "series": ["The resistance that guests add to the Σ3 (112)[1-10] symmetric tilt boundary of RuAl (CsCl type)", "The resistance that Zn adds to conductors' grain boundaries"], "method": "Landauer transmission at zero bias between two semi-infinite perfect crystals, from plane-wave PAW DFT in our DFT code, in r²SCAN, PBEsol and LAK (the meta-GGA of Lebeda, Aschebrock and Kümmel), all on one structure. The junction's potential comes from a slab of 78 atoms, with about 15 Å or more of each crystal, k-points that span 38 Å or more, a Gaussian smearing of 0.1 eV and no search for lower electronic states. Each crystal's potential comes from a bulk run of its own. The plane waves fade out smoothly around 450 eV in r²SCAN, 360 eV in PBEsol and 570 eV in LAK. The conductance per area, G, is averaged over the electrons' energies at 300 K, with the atoms at rest, and is summed over 779 inequivalent k-points in r²SCAN, which the program refined. With G₁ and G₂ the perfect crystals' ballistic conductances, the specific resistance is 1/G − (1/G₁ + 1/G₂)/2, a formula that takes the arriving electrons' directions to be randomised. 1 fΩ m² is 10⁻¹⁵ Ω m². Those sizes and methods are of the cell with 4.59 guests per nm². The clean boundary has the same cutoffs, in its own repeat.", "structure_found_by": "The clean boundary is flat, ordered and at 0 K. 1,492 trials on interatomic potentials, ranked by the learned potential PET-MAD, proposed its forms, at the crystal's own composition. r²SCAN relaxed the best in a periodic bicrystal, whose boundaries are about 14 Å apart, and this is the lowest that ended soundly, or the simplest that ties with it. It was then set between two perfect crystals at r²SCAN's lattice, which were held at the offset of that bicrystal's grains, and r²SCAN relaxed the 18 Å between them again, in a slab with about 7 Å or more of each. At 1.15 guests per nm², a learned potential proposed the guest's sites, r²SCAN relaxed 3 of them, and the lowest sound one was taken. Each denser cell starts from that site in a smaller repeat, with no new search, so it needn't be the lowest form at its coverage, and whether it would form wasn't calculated. Every cell was relaxed as a bicrystal with guests at one of its two boundaries, whose grains could part and slide, and then between perfect crystals as the clean one was. The guests are an ordered array, and not a random one. The dilute guest had no moment over 0.1 μB, so no cell has spin.", "tests": "On 15 ordered grain boundaries in 11 conductors, 25 Å of each crystal in the slab changed the resistance by at most 0.5%. Relaxing a region about 10 Å thicker around each of those boundaries changed its resistance by at most 2%. As a second code, SIESTA with TBtrans repeated 200 of our smaller ordered boundaries in PBEsol, on the same structures and by the same formula. Of those, 95 had a guest, and 183 were drawn at random. It gave no result on 2 more. Our DFT code's whole resistance differed from SIESTA's by a median 1.3%, and by at most 20%. In seven null tests, in which the guest was the host's own atom in a shaken supercell, the resistance came within 1.5% of the clean boundary's, and our margin for a real change is twice that. Without the refined run, what the guests add in the main method moved by a median 0.2% of the clean boundary's resistance, and by at most 3%, in 51 cells of 19 cases. A null test at copper's coherent twin was then 3.6% off, so without that run the margin is 7% at a boundary that reflects under a tenth.", "lab_check": "We found no usable measurement of what a known amount of an impurity adds to a boundary's resistance. On elemental metals' clean boundaries this method missed its lab check, as in earlier studies, since real polycrystals resisted up to several times as much.", "the_dilute_site": {"about": "In r²SCAN, PBEsol and RPBE, on r²SCAN's structures, scaled to each method's lattice, at a fixed length and at 0 K. A negative energy favours the boundary over the guest's lowest such site in the bulk. In 20 tests, twice the area moved such an energy by about 0.04 eV on average (3 to 6% of the mean size), and by 0.2 eV at most. The lab check above isn't of these energies.", "sort": "in place of Ru", "distance_from_the_boundary's_plane_A": 1.31, "segregation_energy_eV": {"r²SCAN": -0.32, "PBEsol": -0.37, "RPBE": -0.34}}, "by_coverage": [{"guests_per_nm2": 1.15, "guests'_spacing_along_their_rows_and_between_those_A": [9.9, 8.8], "doubts": ["Some of these results are doubtful; see the notes after them."], "results": {"r²SCAN": {"specific_resistance_fOhm_m2": 0.831, "conductance_per_fOhm_m2": 0.639, "perfect_crystal's_ballistic_conductance_per_fOhm_m2": 1.36, "percent_of_channels_reflected": 53.1, "program's_estimate_of_the_k_sum's_error_in_the_conductance_percent": 0.7}, "PBEsol": {"specific_resistance_fOhm_m2": 0.797, "conductance_per_fOhm_m2": 0.6539, "perfect_crystal's_ballistic_conductance_per_fOhm_m2": 1.37, "percent_of_channels_reflected": 52.1, "program's_estimate_of_the_k_sum's_error_in_the_conductance_percent": 0.9}, "LAK": {"specific_resistance_fOhm_m2": 0.873, "conductance_per_fOhm_m2": 0.6227, "perfect_crystal's_ballistic_conductance_per_fOhm_m2": 1.36, "percent_of_channels_reflected": 54.3, "program's_estimate_of_the_k_sum's_error_in_the_conductance_percent": 0.8}}, "clean_boundary's_specific_resistance_fOhm_m2": {"r²SCAN": 0.655, "PBEsol": 0.622, "LAK": 0.697}, "added_resistance_fOhm_m2": {"r²SCAN": 0.176, "PBEsol": 0.175, "LAK": 0.176}, "added_as_percent_of_the_clean": {"r²SCAN": 27, "PBEsol": 28, "LAK": 25}, "agreement": "All 3 methods with a value have it raise the resistance, by 25% to 28%.", "in_r²SCAN": {"guest's_neighbours_within_1.25_times_its_shortest_bonds_A": {"Ru": [2.58, 2.83, 2.84, 2.85, 2.91, 2.91], "Al": [2.61, 2.7, 2.7, 2.7, 2.7, 2.77, 2.77]}, "widening_over_the_clean_boundary_A": 0.0, "grains'_slide_from_the_start_A": 0.1, "largest_change_in_a_distance_under_3.5_A_from_the_start_A": 0.04, "guest's_Bader_charge_e": -0.23}, "notes_on_the_results": {"doubts": ["In r²SCAN and PBEsol and LAK this cell or the clean one lacks the second, refined self-consistent run, so their difference is less sure."]}}, {"guests_per_nm2": 2.29, "guests'_spacing_along_their_rows_and_between_those_A": [6.7, 6.5], "doubts": ["Some of these results are doubtful; see the notes after them."], "results": {"r²SCAN": {"specific_resistance_fOhm_m2": 1.07, "conductance_per_fOhm_m2": 0.5566, "perfect_crystal's_ballistic_conductance_per_fOhm_m2": 1.37, "percent_of_channels_reflected": 59.3, "program's_estimate_of_the_k_sum's_error_in_the_conductance_percent": 0.7}, "PBEsol": {"specific_resistance_fOhm_m2": 1.04, "conductance_per_fOhm_m2": 0.5651, "perfect_crystal's_ballistic_conductance_per_fOhm_m2": 1.37, "percent_of_channels_reflected": 58.7, "program's_estimate_of_the_k_sum's_error_in_the_conductance_percent": 0.8}, "LAK": {"specific_resistance_fOhm_m2": 1.1, "conductance_per_fOhm_m2": 0.5457, "perfect_crystal's_ballistic_conductance_per_fOhm_m2": 1.37, "percent_of_channels_reflected": 60.0, "program's_estimate_of_the_k_sum's_error_in_the_conductance_percent": 0.7}}, "clean_boundary's_specific_resistance_fOhm_m2": {"r²SCAN": 0.655, "PBEsol": 0.622, "LAK": 0.697}, "added_resistance_fOhm_m2": {"r²SCAN": 0.41, "PBEsol": 0.416, "LAK": 0.403}, "added_as_percent_of_the_clean": {"r²SCAN": 63, "PBEsol": 67, "LAK": 58}, "agreement": "All 3 methods with a value have it raise the resistance, by 58% to 67%.", "in_r²SCAN": {"guest's_neighbours_within_1.25_times_its_shortest_bonds_A": {"Ru": [2.57, 2.8, 2.8, 2.88, 2.92, 2.92], "Al": [2.62, 2.69, 2.69, 2.69, 2.7, 2.79, 2.79]}, "widening_over_the_clean_boundary_A": 0.0, "grains'_slide_from_the_start_A": 0.29, "largest_change_in_a_distance_under_3.5_A_from_the_start_A": 0.19, "guest's_Bader_charge_e": -0.2}, "notes_on_the_results": {"doubts": ["In r²SCAN and PBEsol and LAK this cell or the clean one lacks the second, refined self-consistent run, so their difference is less sure."]}}, {"guests_per_nm2": 4.59, "guests'_spacing_along_their_rows_and_between_those_A": [4.2, 5.2], "doubts": ["Some of these results are doubtful; see the notes after them."], "results": {"r²SCAN": {"specific_resistance_fOhm_m2": 1.67, "conductance_per_fOhm_m2": 0.4166, "perfect_crystal's_ballistic_conductance_per_fOhm_m2": 1.37, "percent_of_channels_reflected": 69.5, "program's_estimate_of_the_k_sum's_error_in_the_conductance_percent": 0.7}, "PBEsol": {"specific_resistance_fOhm_m2": 1.65, "conductance_per_fOhm_m2": 0.4191, "perfect_crystal's_ballistic_conductance_per_fOhm_m2": 1.37, "percent_of_channels_reflected": 69.4, "program's_estimate_of_the_k_sum's_error_in_the_conductance_percent": 0.8}, "LAK": {"specific_resistance_fOhm_m2": 1.7, "conductance_per_fOhm_m2": 0.4109, "perfect_crystal's_ballistic_conductance_per_fOhm_m2": 1.36, "percent_of_channels_reflected": 69.9, "program's_estimate_of_the_k_sum's_error_in_the_conductance_percent": 0.8}}, "clean_boundary's_specific_resistance_fOhm_m2": {"r²SCAN": 0.655, "PBEsol": 0.622, "LAK": 0.697}, "added_resistance_fOhm_m2": {"r²SCAN": 1.01, "PBEsol": 1.03, "LAK": 1.0}, "added_as_percent_of_the_clean": {"r²SCAN": 155, "PBEsol": 166, "LAK": 144}, "agreement": "All 3 methods with a value have it raise the resistance, by 144% to 166%.", "in_r²SCAN": {"guest's_neighbours_within_1.25_times_its_shortest_bonds_A": {"Al": [2.57, 2.6, 2.66, 2.72, 2.72, 2.92, 2.92], "Ru": [2.58, 2.69, 2.69, 2.82, 2.82, 3.04]}, "widening_over_the_clean_boundary_A": 0.01, "grains'_slide_from_the_start_A": 0.69, "largest_change_in_a_distance_under_3.5_A_from_the_start_A": 0.36, "guest's_Bader_charge_e": -0.18}, "notes_on_the_results": {"doubts": ["From its start at the searched site the grains slid by 0.7 Å, and neighbours' distances changed by up to 0.4 Å. So the boundary has changed its form, and the added resistance includes that.", "In r²SCAN and PBEsol and LAK this cell or the clean one lacks the second, refined self-consistent run, so their difference is less sure."]}}], "the_boundary": {"about": "In r²SCAN, for the clean boundary in the periodic bicrystal. A bond joins unlike atoms within 3.23 Å. An atom is disturbed if its neighbours lie, as a root mean square, over a tenth of the shortest bond from their places in either grain.", "lattice_constants_A": [2.983, 2.983, 2.983], "energy_J_m2": 0.633, "excess_volume_A3_per_A2": 0.14, "repeat's_area_A2": 21.8, "the_boundary's_plane_is": "a mirror", "disturbed_atoms_per_nm2": 27.5, "net_bonds_missing_per_nm2": 9.2, "shortest_distances_A": {"bicrystal": {"Al–Al": 2.72, "Al–Ru": 2.53, "Ru–Ru": 2.51}, "bulk": {"Al–Al": 2.98, "Al–Ru": 2.58, "Ru–Ru": 2.98}}}, "structure_at_4.59_guests_per_nm2": {"guest's_place_among_the_atoms_between_counted_from_0": 13, "repeat_in_the_plane_A": [[4.2186, 0.0, 0.0], [0.0, 5.1668, 0.0]], "lower_crystal": {"fills_the_heights_below_A": 4.327, "vectors_A": [[4.2186, 0.0, 0.0], [0.0, 5.1668, 0.0], [-2.1093, 1.7223, 1.2178]], "atoms_A": [["Ru", 1.055, 3.469, 7.372], ["Al", 1.055, 4.33, 9.807]]}, "atoms_between_A": [["Al", 1.055, 2.595, 4.929], ["Ru", 1.055, 0.015, 4.935], ["Al", 3.164, 4.332, 6.164], ["Ru", 3.164, 1.745, 6.154], ["Ru", 1.055, 3.449, 7.354], ["Al", 1.055, 0.871, 7.377], ["Al", 3.164, 2.635, 8.599], ["Ru", 3.164, 0.034, 8.613], ["Al", 1.055, 4.325, 9.724], ["Ru", 1.055, 1.781, 9.846], ["Al", 3.164, 0.977, 10.892], ["Ru", 3.164, 3.555, 11.21], ["Al", 1.055, 2.511, 12.251], ["Zn", 1.055, 5.107, 12.263], ["Ru", 3.164, 1.153, 13.412], ["Al", 3.164, 3.72, 13.723], ["Ru", 1.055, 4.559, 14.78], ["Al", 1.055, 1.938, 14.897], ["Ru", 3.164, 2.8, 16.017], ["Al", 3.164, 0.229, 16.022], ["Al", 1.055, 3.636, 17.238], ["Ru", 1.055, 1.045, 17.265], ["Al", 3.164, 1.924, 18.456], ["Ru", 3.164, 4.505, 18.465], ["Ru", 1.055, 2.771, 19.682], ["Al", 1.055, 0.188, 19.688], ["Al", 3.164, 3.645, 20.897], ["Ru", 3.164, 1.059, 20.9], ["Al", 1.055, 1.919, 22.119], ["Ru", 1.055, 4.503, 22.118]], "upper_crystal": {"fills_the_heights_above_A": 22.727, "vectors_A": [[-4.2186, 0.0, 0.0], [0.0, -5.1668, 0.0], [2.1093, -1.7223, 1.2178]], "atoms_A": [["Ru", 3.164, 4.504, 18.465], ["Al", 3.164, 3.643, 20.901]]}}, "run_times": ["r²SCAN relaxation between two leads, in our DFT code (54 atoms): 11 s on one H200.", "r²SCAN relaxation of a bicrystal and its third vector, in our DFT code, 2 runs (88 to 176 atoms): 70 to 140 s each on 32 vCPUs (AMD EPYC, Intel Xeon).", "r²SCAN relaxation of a bicrystal and its third vector, in our DFT code, 2 runs (88 to 176 atoms): 8 to 10 s each on one H200.", "r²SCAN relaxation between two leads, in our DFT code, 3 runs (54 to 216 atoms): 86 to 649 s each on 32 vCPUs (AMD EPYC, Intel Xeon).", "r²SCAN transmission in our DFT code, 2 runs (78 to 312 atoms): 51 to 266 s each on one H100.", "PBEsol transmission in our DFT code, 2 runs (78 to 312 atoms): 58 to 256 s each on one H100.", "LAK transmission in our DFT code, 2 runs (78 to 312 atoms): 54 to 313 s each on one H100.", "r²SCAN transmission in our DFT code, 2 runs (78 to 156 atoms): 172 to 924 s each on 32 vCPUs (AMD EPYC).", "PBEsol transmission in our DFT code, 2 runs (78 to 156 atoms): 388 to 1,267 s each on 32 vCPUs (AMD EPYC, Intel Xeon).", "LAK transmission in our DFT code, 2 runs (78 to 156 atoms): 343 to 2,745 s each on 32 vCPUs (AMD EPYC 9755, Intel Xeon).", "r²SCAN relaxation of a bicrystal and its third vector, in our DFT code, 2 runs (44 atoms): 29 to 53 s each on 16 vCPUs (AMD EPYC)."]}